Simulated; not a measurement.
{"formula": "Sb2CNS3F11", "space_group": "P-1", "property": "relaxed structure and formation energy", "method": {"name": "r²SCAN+rVV10", "program": "dft", "known_error": "On crystals of molecules or chains in our tests, it missed measured formation enthalpies by 0.07 eV per atom and volumes by 3% on average; but in 131 F-rich crystals, r²SCAN+rVV10, mostly without a U, made every volume smaller than the measured one, by 6% on average. Its competing phases and elements may have used any of our builds. Put on one zero, their energies agreed within 0.13 meV per atom in nine of ten, but about one magnetic run in fifty ended in another state."}, "notes": ["The values with spin–orbit coupling rest on a further run, with no atom moved and the spins started along c. All the others leave it out.", "The hull is built from a list of measured and predicted phases of these elements, in the same method. Most of those were relaxed by a learned potential and then loosely by DFT, which in a few left the potential's cell as it was.", "The cohesive energy is relative to free atoms, and not to free molecules.", "A label such as Sb1 counts that element's sites, in the structure's order.", "Our list of phases has no other structure of this formula, so none was compared.", "r²SCAN+rVV10 can choose the wrong magnetic order, or give one to a crystal that really has none."], "caution": "Some of these results are doubtful; see the notes after them.", "values": {"formation_energy_eV_per_atom": -1.746, "energy_above_hull_meV_per_atom": 83, "cohesive_energy_eV_per_atom": 3.81, "band_gap_eV": 0.76, "gap_is_direct": false, "least_direct_gap_eV": 1.77, "density_g_per_cm3": 3.3, "volume_Å3_per_atom": 16.08, "magnetic_order": "ferromagnetic", "kind_of_order_is_decided_in_this_method": false, "net_moment_μB_per_formula_unit": 1.0, "formation_energy_with_spin_orbit_eV_per_atom": -1.741, "band_gap_with_spin_orbit_eV": 0.76, "dimensions_of_bonding": 0, "is_polar": false, "nearest_neighbours_Å": {"C–N": 1.29, "N–S": 1.59, "C–S": 1.76, "Sb–F": 1.87, "S–S": 2.03}, "neighbours": {"Sb1 and Sb2": "6 F at 1.87 to 2.06 Å [SbF₆ octahedron, uneven bonds, angles 83 to 96°]", "C": "1 N at 1.29 Å, 1 C at 1.45 Å (N–C–C 121°) and 1 S at 1.76 Å", "N": "1 C at 1.29 Å and 1 S at 1.59 Å (C–N–S 122°)", "S1": "2 S at 2.03 and 2.09 Å (97° apart)", "S2": "1 N at 1.59 Å and 1 S at 2.09 Å (N–S–S 101°)", "S3": "1 C at 1.76 Å and 1 S at 2.03 Å (C–S–S 97°)", "F1, F2, F3, F4, F5, F7, F8, F9, F10 and F11": "1 Sb at 1.87 to 1.90 Å", "F6": "2 Sb at 2.05 and 2.06 Å (144° apart)"}, "shortest_distances_of_other_pairs_Å": {"Sb–Sb": 3.91}, "lowest_mixture_of_other_formulas": [{"formula": "Sb2F7", "space_group": "P2_1/m", "share_of_atoms": 0.5, "formation_energy_eV_per_atom": -2.521, "structure_is_from": "the Materials Project"}, {"formula": "CF4", "space_group": "C2/c", "share_of_atoms": 0.278, "formation_energy_eV_per_atom": -2.036, "structure_is_from": "the Materials Project"}, {"formula": "S", "share_of_atoms": 0.167}, {"formula": "N2", "space_group": "P4_2/mnm", "share_of_atoms": 0.056, "formation_energy_eV_per_atom": -0.047, "structure_is_from": "the Materials Project"}], "energy_above_that_mixture_meV_per_atom": 83}, "measured": ["Measured at 123 K: a = 8.431 Å, b = 8.747 Å, c = 10.268 Å, α = 100.98°, β = 101.94° and γ = 118.44° (Cameron et al., Inorganic Chemistry, 2010; COD 4316374). The relaxed volume is 5.7% smaller. In the measured cell, the relaxed fractional coordinates put every atom within 0.21 Å of its measured place.", "Measured: volume 17.04 Å³/atom (123 K, diffraction)."], "structure": {"cell": {"a": 8.389, "b": 8.488, "c": 9.981, "alpha": 99.13, "beta": 102.88, "gamma": 118.53}, "sites": [["Sb", "2i", 0.0498, 0.1892, 0.2344], ["Sb", "2i", 0.2495, 0.8591, 0.2645], ["C", "2i", 0.4619, 0.4894, 0.9242], ["N", "2i", 0.4273, 0.3486, 0.8248], ["S", "2i", 0.3373, 0.5652, 0.6664], ["S", "2i", 0.3502, 0.3237, 0.6577], ["S", "2i", 0.4195, 0.6633, 0.8847], ["F", "2i", 0.0137, 0.2774, 0.7576], ["F", "2i", 0.0331, 0.945, 0.6378], ["F", "2i", 0.0737, 0.6806, 0.7384], ["F", "2i", 0.1582, 0.0123, 0.9216], ["F", "2i", 0.1686, 0.3156, 0.1144], ["F", "2i", 0.1946, 0.0555, 0.2074], ["F", "2i", 0.1868, 0.7458, 0.0681], ["F", "2i", 0.2779, 0.3681, 0.3944], ["F", "2i", 0.3111, 1.0001, 0.4533], ["F", "2i", 0.2985, 0.6845, 0.3257], ["F", "2i", 0.5021, 0.0247, 0.2699]], "relaxed_in": "r²SCAN+rVV10", "before_relaxation": {"source": "a measured one from the Crystallography Open Database", "space_group": "P-1", "cell": {"a": 8.431, "b": 8.747, "c": 10.268, "alpha": 100.98, "beta": 101.94, "gamma": 118.44}, "sites": [["Sb", "2i", 0.0438, 0.186, 0.2375], ["Sb", "2i", 0.2475, 0.8684, 0.2645], ["C", "2i", 0.4634, 0.4901, 0.9252], ["N", "2i", 0.4339, 0.3523, 0.8278], ["S", "2i", 0.3364, 0.5571, 0.6769], ["S", "2i", 0.3567, 0.3277, 0.6628], ["S", "2i", 0.4192, 0.6568, 0.8904], ["F", "2i", 0.0122, 0.2748, 0.7636], ["F", "2i", 0.0469, 0.9435, 0.6439], ["F", "2i", 0.0785, 0.6863, 0.7395], ["F", "2i", 0.1581, 0.0085, 0.9189], ["F", "2i", 0.1683, 0.3069, 0.1262], ["F", "2i", 0.1835, 0.0528, 0.2138], ["F", "2i", 0.1949, 0.765, 0.0739], ["F", "2i", 0.2639, 0.3611, 0.3967], ["F", "2i", 0.2971, 0.9979, 0.4477], ["F", "2i", 0.3055, 0.7043, 0.3167], ["F", "2i", 0.4951, 0.0387, 0.2779]]}}, "notes_on_the_results": {"notes": ["DFT reaches this structure both by itself and after a learned potential has taken the relaxation's first steps. No distortion of lower symmetry was looked for, except any that an order of spins or orbitals brings, so the crystal may be unstable against one.", "Another state ties with parallel spins, which are shown by convention.", "Its volume ends 6% smaller than in the measured structure from which it began. The calculation leaves out thermal and zero-point expansion.", "Through its 6 F, each Sb shares a corner with 1 Sb (Sb–F–Sb 144°). That count leaves out C, N and S.", "The strongest bonds, judged by their lengths, form separate Sb₂F₁₁ and C₂N₂S₆ groups, and the shortest contact between those is S–F at 2.69 Å.", "The formation energy is relative to rhombohedral Sb, graphite, N₂ molecules, orthorhombic S₈ and F₂ molecules.", "The relaxed crystal is itself among the listed phases, and the Materials Project or the COD lists a sample in its space group.", "The magnetic order is undecided, since the lowest states are too close to rank with confidence.", "The gap depends on the order: in r²SCAN+rVV10 and on the same k-points, another state, with opposed spins and no net moment, has a gap that is 0.05 eV wider.", "The band gap runs from the top of the valence bands at the zone-boundary point k = (0.5, −0.5, 0) in the majority spin to the bottom of the conduction bands at the zone-boundary point k = (0.5, 0, 0) in the other. The least direct gap within one spin lies at a point near k = (0.18, −0.34, 0.12). Here k is in the reciprocal axes of the conventional cell.", "Where a spin is spread over several atoms, as here, the gap in r²SCAN+rVV10 was typically about half of HSE06's in our tests."]}, "run_times": {"relaxation_and_ground_state": ["The learned potential PET-MAD, first guess at the structure, which DFT may not use (36 atoms): 21 s on 4 vCPUs (AMD EPYC).", "r²SCAN+rVV10 single point, 14 runs (spin-polarised): from 17 s (72 atoms, 12 k-points, light settings) to 93 s (144 atoms, 12 k-points, light settings) on 16 vCPUs, summing to 6.9 min.", "r²SCAN+rVV10 single point, 6 runs (spin-polarised): from 3 s (36 atoms, 18 k-points) to 4 s (72 atoms, 12 k-points, light settings) on one H100 GPU, summing to 23 s.", "r²SCAN+rVV10 single point, 5 runs (36 atoms, light settings): from 23 s (24 k-points, spin-polarised) to 39 s (36 k-points, spin-polarised) on 4 vCPUs, summing to 2.8 min.", "r²SCAN+rVV10 relaxation, 4 runs (spin-polarised): from 5 s (36 atoms, 80 k-points, 2 steps) to 9 s (36 atoms, 32 k-points, 10 steps) on one H100 GPU, summing to 26 s.", "r²SCAN+rVV10 relaxation (36 atoms, 80 k-points, spin-polarised, 2 steps): 52 s on 16 vCPUs (AMD EPYC).", "r²SCAN+rVV10 single point with band energies, 2 runs (36 atoms, 80 k-points, spin-polarised): 1.7 min (bands at 182 k-points) and 2.0 min (bands at 61 k-points) on 16 vCPUs (Intel Xeon).", "r²SCAN+rVV10 single point with band energies (36 atoms, 3×3×3 k-mesh, bands at 18 k-points, spin-polarised): 4 s on one H100 GPU.", "r²SCAN+rVV10+SOC single point with band energies (36 atoms, 3×3×3 k-mesh, bands at 18 k-points): 2.9 min on 16 vCPUs (Intel Xeon Platinum 8259CL).", "Together these used 4.0 vCPU-hours and 52 s of an H100."]}}